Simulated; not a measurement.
{"formula": "PdCrF6", "space_group": "P-1", "property": "relaxed structure and formation energy", "method": {"name": "r²SCAN+U (U = 1 eV on Cr)", "program": "dft", "known_error": "On oxides and halides with a U in our tests, it missed measured formation enthalpies by 0.03 eV per atom and volumes by 1% on average. Its competing phases and elements may have used any of our builds. Put on one zero, their energies agreed within 0.13 meV per atom in nine of ten, but about one magnetic run in fifty ended in another state."}, "notes": ["A learned potential took the relaxation's first steps, and DFT finished it. No distortion of lower symmetry was looked for, except any that an order of spins or orbitals brings, so the crystal may be unstable against one.", "The hull is built from a list of measured and predicted phases of these elements, in the same method. Most of those were relaxed by a learned potential and then loosely by DFT, which in a few left the potential's cell as it was.", "The energies of the metals with a U, and of O₂, F₂ and Cl₂, each have a shift that is fitted to measured formation enthalpies.", "In our tests on fluorides of Cr and Co, the method favoured the metal's higher valence by about 0.2 eV per metal atom, which bears on the energy above the hull.", "A label such as F1 counts that element's sites, in the structure's order.", "The formation energy is relative to fcc Pd (ferromagnetic in r²SCAN, unlike the real metal; the moments lower that metal by about 10 meV per Pd atom), Cr's fitted energy and F₂'s fitted energy.", "Its gap is called direct or indirect in the zone of the magnetic cell, which is twice as large as the crystal's primitive cell and folds its bands.", "r²SCAN+U can choose the wrong magnetic order, or give one to a crystal that really has none."], "caution": "Some of these results are doubtful; see the notes after them.", "structure": {"cell": {"a": 4.885, "b": 4.906, "c": 5.301, "alpha": 63.32, "beta": 89.68, "gamma": 61.19}, "sites": [["Pd", "1a", 0, 0, 0], ["Cr", "1f", 0.5, 0, 0.5], ["F", "2i", 0.1105, 0.1503, 0.253], ["F", "2i", 0.2517, 0.1565, 0.7422], ["F", "2i", 0.4269, 0.4607, 0.2674]], "relaxed_in": "r²SCAN+U (U = 1 eV on Cr)", "before_relaxation": {"source": "a calculated one, made by putting other elements into a structure from the Materials Project or the Crystallography Open Database and relaxing it with the learned potential PET-OMat", "space_group": "P-1", "cell": {"a": 5.032, "b": 5.078, "c": 5.397, "alpha": 63.22, "beta": 89.65, "gamma": 61.25}, "sites": [["Pd", "1a", 0, 0, 0], ["Cr", "1f", 0.5, 0, 0.5], ["F", "2i", 0.1159, 0.1387, 0.2523], ["F", "2i", 0.2484, 0.1472, 0.7457], ["F", "2i", 0.412, 0.4629, 0.2674]]}}, "values": {"formation_energy_eV_per_atom": -2.23, "energy_above_hull_meV_per_atom": 42, "band_gap_eV": 0.79, "gap_is_direct": true, "least_direct_gap_eV": 0.79, "density_g_per_cm3": 4.72, "volume_Å3_per_atom": 11.97, "magnetic_order": "antiferromagnetic", "kind_of_order_is_decided_in_this_method": true, "net_moment_μB_per_formula_unit": 0.0, "dimensions_of_bonding": 3, "is_polar": false, "nearest_neighbours_Å": {"Cr–F": 1.87, "Pd–F": 1.98}, "neighbours": {"Pd": "6 F (4 at 1.98 and 2 at 2.17 Å) [PdF₆ octahedron]", "Cr": "6 F (2 at 1.87 and 4 at 1.92 Å) [CrF₆ octahedron]", "F1": "1 Cr at 1.92 Å and 1 Pd at 1.98 Å (Cr–F–Pd 136°)", "F2": "1 Cr at 1.92 Å and 1 Pd at 1.98 Å (Cr–F–Pd 134°)", "F3": "1 Cr at 1.87 Å and 1 Pd at 2.17 Å (Cr–F–Pd 135°)"}, "shortest_distances_of_other_pairs_Å": {"Pd–Cr": 3.59}, "lowest_mixture_of_other_formulas": [{"formula": "CrF3", "space_group": "R-3c", "share_of_atoms": 0.5, "formation_energy_eV_per_atom": -3.044, "structure_is_from": "the Materials Project"}, {"formula": "PdF3", "space_group": "R-3", "share_of_atoms": 0.5, "formation_energy_eV_per_atom": -1.499, "structure_is_from": "our own calculations"}], "energy_above_that_mixture_meV_per_atom": 42}, "notes_on_the_results": {"notes": ["Through its 6 F, Pd shares corners with 6 Cr. Through its 6 F, Cr shares corners with 6 Pd.", "Another structure of this formula, one built by analogy with a form of NiCrF₆, in space group R-3, lies 2 meV per atom above the crystal, which counts as a tie, and has nearly the same volume.", "Occupations of the d shells' natural orbitals, out of 1 for each spin, with U = 1 eV on Cr: Cr, majority 0.97, 0.94, 0.93, 0.26, 0.24 and minority 0.22, 0.19, 0.10 × 2, 0.08.", "The crystal has moments on Pd, which has no U, and in our tests on such compounds the gap in r²SCAN+U was typically a third of HSE06's."]}, "run_times": {"relaxation_and_ground_state": ["r²SCAN+U single point, 9 runs (8 atoms): from 10 s (5×5×5 k-mesh, light settings) to 16 s (144 k-points, spin-polarised, light settings) on 4 vCPUs (AMD EPYC), summing to 1.9 min.", "r²SCAN+U single point, 13 runs (spin-polarised): from 7 s (16 atoms, 72 k-points, light settings) to 18 s (16 atoms, 240 k-points) on 16 vCPUs (AMD EPYC), summing to 2.3 min.", "r²SCAN+U relaxation, 5 runs (spin-polarised): from 18 s (8 atoms, 448 k-points, 2 steps) to 26 s (8 atoms, 210 k-points, 10 steps) on 16 vCPUs (AMD EPYC), summing to 1.8 min.", "r²SCAN+U single point with band energies, 3 runs (16 atoms, 240 k-points, spin-polarised): from 24 s (bands at 30 k-points) to 36 s (bands at 336 k-points) on 16 vCPUs (AMD EPYC), summing to 85 s.", "Together these used 96 vCPU-minutes."]}}